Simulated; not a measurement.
{"material": "amorphous Fe₆₄Ta₂₀Si₁₆", "nominal_atomic_percent": {"Fe": 64.0, "Si": 16.0, "Ta": 20.0}, "how_its_cells_were_made": "The learned potential PET-OMat-S 1.0 cooled 4 melts of about 100 atoms (starting temperature 2000 to 2400 K) at 23 to 67 K/ps, with its pressure corrected to DFT's, to 45% of their starting temperature, and then to 300 K in a few ps. VASP, in r²SCAN at one k-point, with collinear spin from a ferromagnetic start, then relaxed each glass's atoms and volume at 0 K. So fast a quench leaves more disorder than a real glass has, and the composition may really crystallise or unmix.", "cell": "Number 4 of 4. One cell's values scatter about the glass's.", "atoms_in_the_cell": {"Fe": 64, "Si": 16, "Ta": 20}, "structure": {"method": "A learned potential's quench, relaxed in r²SCAN by VASP.", "cubic_cell_side_angstrom": 10.916, "positions_angstrom": {"Fe": [[5.22, 5.25, 0.83], [2.52, 7.72, 8.69], [8.62, 3.69, 10.07], [4.26, 8.13, 3.76], [8.06, 8.29, 0.24], [2.9, 9.9, 5.07], [6.72, 3.88, 5.16], [6.83, 8.81, 3.93], [1.13, 5.78, 2.52], [0.68, 10.44, 0.94], [4.62, 2.87, 2.0], [6.42, 5.27, 6.91], [2.46, 0.81, 10.09], [2.56, 5.71, 4.56], [0.97, 8.27, 1.85], [8.22, 10.91, 4.02], [0.45, 10.11, 3.87], [5.09, 9.54, 1.4], [9.6, 6.45, 9.76], [8.23, 7.09, 2.93], [7.81, 5.72, 0.53], [4.35, 4.95, 5.86], [7.07, 1.95, 2.81], [2.5, 3.48, 3.34], [7.11, 10.46, 10.03], [6.81, 2.14, 9.34], [5.47, 0.46, 8.08], [5.07, 8.99, 5.88], [6.9, 1.52, 5.5], [7.42, 7.28, 8.97], [9.67, 5.12, 2.84], [0.43, 4.28, 4.68], [9.46, 9.18, 2.24], [4.44, 0.76, 5.98], [7.12, 10.1, 6.0], [8.23, 3.06, 7.25], [1.52, 1.07, 2.39], [9.47, 1.45, 8.87], [2.31, 2.56, 0.84], [3.66, 5.83, 9.99], [2.96, 7.6, 6.08], [10.57, 4.63, 0.49], [0.24, 3.23, 2.44], [2.81, 9.8, 2.6], [1.82, 4.09, 9.98], [10.47, 7.46, 3.68], [5.96, 1.05, 0.8], [9.37, 10.52, 10.83], [0.56, 6.5, 5.54], [4.81, 2.8, 4.44], [8.85, 3.3, 1.64], [10.17, 4.7, 6.7], [9.65, 7.05, 7.1], [10.84, 2.53, 6.72], [3.71, 4.19, 8.1], [5.86, 6.57, 4.77], [5.53, 2.9, 7.2], [1.68, 0.58, 6.42], [3.28, 7.16, 1.71], [4.39, 5.24, 3.21], [1.38, 2.25, 8.55], [0.6, 1.75, 4.49], [10.6, 8.64, 10.69], [7.22, 7.69, 6.5]], "Si": [[2.98, 1.2, 4.2], [6.63, 3.37, 0.59], [0.28, 7.82, 8.63], [9.95, 6.9, 1.28], [7.38, 10.31, 1.79], [8.25, 1.54, 0.22], [4.69, 10.61, 10.12], [10.6, 3.87, 8.89], [7.66, 0.71, 7.67], [1.87, 7.98, 3.98], [3.68, 0.67, 1.28], [8.42, 5.28, 8.09], [2.98, 4.75, 1.2], [9.09, 8.77, 5.18], [3.5, 1.65, 7.95], [6.17, 9.15, 8.08]], "Ta": [[2.66, 9.14, 10.86], [8.58, 5.84, 5.12], [1.57, 5.56, 7.72], [4.35, 2.73, 10.2], [8.97, 9.31, 8.24], [6.95, 4.64, 2.89], [5.96, 7.26, 2.02], [9.73, 0.34, 6.11], [9.77, 0.91, 2.36], [5.21, 7.82, 10.25], [5.33, 0.02, 3.61], [0.0, 1.99, 10.87], [4.71, 6.92, 7.67], [0.59, 10.53, 8.92], [2.5, 3.1, 6.0], [1.3, 6.49, 10.75], [6.13, 4.88, 9.37], [9.06, 2.9, 4.49], [3.36, 9.8, 7.83], [0.66, 8.99, 6.34]]}}, "density": {"method": "The volume that VASP's r²SCAN gave after the learned potential's quench.", "known_error": "Against 31 measured amorphous metals it was 3% high on average, and its root-mean-square error in a change was 9%.", "g_per_cm3": 9.76}}